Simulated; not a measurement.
{"what": "The passage of one Ir atom through monolayer h-BN with a six-atom hole (one ring).", "series": ["Metals through monolayer h-BN with a six-atom hole (one ring) (the metal changes)", "Ir through openings in monolayer h-BN (the opening changes)", "Ir through sheets with a six-atom hole (one ring) (the sheet changes)"], "method": "Plane-wave PAW DFT in our DFT code, with a smooth cutoff about 570 eV, Gaussian smearing of 0.01 eV, a dipole correction and a search for lower electronic states at each minimum and top. Structures, and every value that names no other method, are from r²SCAN+rVV10 on Γ alone, at its own lattice constant. The values of HSE06+rVV10, rev-vdW-DF2, RPBE are single points at those structures, and not their own minima or saddles. HSE06's rVV10 has our DFT code's own fitted damping. RPBE has no dispersion. The periodic cell is neutral, with one guest, and the sheet free-standing, with no substrate, metal film or field. Energies are static, with no zero-point or thermal terms, and with collinear spin and no spin–orbit coupling.", "search": "The learned potential PET-MAD-S 1.6 proposed the structures: it dropped the atom on up to ten spots of each face (or of one, where they're alike) and put it at 16 random places in the sheet, all within 3.5 Å of the defect's middle. The minima and tops given here were then relaxed in r²SCAN+rVV10, with every atom free and the cell fixed, the tops by a climbing elastic band. The atom was also dropped into the widest channel in r²SCAN+rVV10 itself. The path is the lowest over all those hops, which may be joined through copies by symmetry. Hops that looked far lower than the highest weren't climbed. No path was tried on which the atom stays behind in place of one of the sheet's, so a lower route may exist.", "lab_check": "The barriers are unchecked, as we found no measured one for a metal's passage through a known opening. Against related measurements, mostly on supported sheets or bulk crystals, r²SCAN+rVV10 missed two of our marks. Taking a top under the free atom's energy plus 0.3 eV as passable, it gave 4 of 5 reported outcomes (3 of them inferred with DFT's help), but not the only one that was blocked, Au at bilayer silica. For K on graphene it gave a binding 46% (0.46 eV) stronger, and a height just over 7% lower, than those on graphite, against marks of 25% and 7%. It met our marks on 6 bond lengths in graphene's holes (1.2% off on average; 4 are EXAFS fits of N-doped carbon powders) and on adatoms' sites and magnetism (5 of 6 right, but not Co's site).", "known_errors": "The search can miss a lower path or minimum. A second one, with other random starts and twice the effort, moved 5 of 58 random cases' barriers by over 0.1 eV: one down by 0.4 eV (53%), and four up by 8 to 14%. Another learned potential led DFT to a barrier over 0.1 eV lower in 2 of 27 (by 4 to 5%), and to such a deeper minimum in 1 of 28 (by 7% of its binding). Cells about twice as large moved 10 barriers by 0.05 eV on average (1.5% of their mean, but 45% of the smallest), and their binding energies by up to 7%, though the cases that depend most on the k-mesh weren't among them. In 4 cases VASP, on the same structures, differed by up to 0.02 eV in the barrier (at most 8%) and up to 0.13 eV in the binding energy (29% of that one).", "definitions": "A minimum counts if the guest has pulled none of the sheet's atoms from its place and lies within 4.3 Å of the defect's axis, or else only where no other was found. A landing is the lowest such one that an atom dropped from that side relaxed into, which can lie within the sheet, or at which the proposed paths stopped at over 0.5 Å from the middle on that side, if the way from there has the same top. A barrier is the path's top over that landing, so it leaves out the energy to get away again afterwards. The binding energy is the free atom's and the empty sheet's, less that of the deepest minimum that counts, which needn't lie on the path. A height is over the sheet's middle plane, as that lies about the atom. The solid metal is fcc Ir.", "empty_sheet": {"cell": "B33N33", "unstrained_lattice_constant_A": 2.499, "faces_are_alike": true, "widest_straight_channel_radius_to_the_nuclei_A": 2.84, "buckling_A": 0.01, "cell_moment_muB": {"r²SCAN+rVV10": 0.0, "HSE06+rVV10": 0.0, "rev-vdW-DF2": 0.0, "RPBE": 0.0}, "highest_filled_and_lowest_empty_level_from_the_upper_vacuum_eV": {"r²SCAN+rVV10": [-5.41, -2.42], "HSE06+rVV10": [-6.14, -2.23]}, "about": "This is the lowest form that was found from starts near the plain cut. One whose atoms have hopped to other sites could be lower.", "largest_move_as_the_opening_relaxed_A": 0.33}, "free_atom_moment_muB": {"r²SCAN+rVV10": 3.0, "HSE06+rVV10": 3.0, "rev-vdW-DF2": 3.0, "RPBE": 3.0}, "outcome": "From above the atom relaxes as far as it does from below, so no barrier was found on the way in. What holds it back is the depth of its minimum. In r²SCAN+rVV10 the opening holds the atom 6.1 eV more tightly than the perfect sheet does, so getting away costs more than passing.", "energies": {"barrier_from_above_eV": {"r²SCAN+rVV10": 0.0}, "binding_energy_eV": {"r²SCAN+rVV10": 7.13, "HSE06+rVV10": 6.93, "rev-vdW-DF2": 7.34, "RPBE": 6.54}, "deepest_minimum_over_the_solid_metal_eV": {"r²SCAN+rVV10": 0.45}, "deepest_minimum_over_an_adatom_on_the_perfect_sheet_eV": {"r²SCAN+rVV10": -6.06, "HSE06+rVV10": -6.03, "rev-vdW-DF2": -6.34, "RPBE": -6.3}}, "agreement": {"binding_energy": "The 4 functionals span 0.80 eV (11% of r²SCAN+rVV10's value), and agree on the sign."}, "landing_from_above": {"height_A": 0.0, "nearest_neighbours_A": {"B": [1.94]}, "guest_hirshfeld_moment_muB": 0.94, "guest_bader_charge_e": -0.07, "largest_move_of_a_sheet_atom_A": 0.27, "cell_moment_muB": {"r²SCAN+rVV10": 1.0, "HSE06+rVV10": 1.0, "rev-vdW-DF2": 1.0, "RPBE": 1.0}, "highest_filled_and_lowest_empty_level_from_the_upper_vacuum_eV": {"r²SCAN+rVV10": [-4.92, -3.48], "HSE06+rVV10": [-5.47, -2.9]}}, "structures": {"about": "Cartesian positions in Å, from r²SCAN+rVV10, of the guest and of 24 of the sheet's atoms about its way.", "cell": [[14.996, 0.0, 0.0], [-7.498, 12.987, 0.0], [0.0, 0.0, 14.0]], "empty": ["B -1.15 3.59 0.00", "N 0.00 2.84 0.00", "B 2.54 -2.80 0.00", "N 3.76 -3.61 0.00", "N 2.46 -1.42 0.00", "B 2.79 1.61 0.00", "N 3.77 0.70 0.00", "B 1.15 3.59 0.00", "N 2.49 2.91 0.01", "B 3.69 -0.80 0.00", "N 5.00 -1.45 0.00", "N -3.76 -3.61 0.00", "N -5.00 -1.45 0.00", "N -3.77 0.70 0.00", "B -1.27 -5.08 0.00", "B -2.54 -2.80 0.00", "N -1.28 -3.61 0.00", "B -3.69 -0.80 0.00", "N -2.46 -1.42 0.00", "B -2.79 1.61 0.00", "N -2.49 2.91 -0.01", "B 1.27 -5.08 0.00", "B 0.00 -3.22 0.00", "N 1.28 -3.61 0.00"], "landing_from_above": ["Ir -0.01 -1.01 0.01", "B -1.15 3.61 0.01", "N 0.00 2.85 0.00", "B 2.43 -2.86 0.01", "N 3.71 -3.59 0.01", "N 2.30 -1.42 0.01", "B 2.74 1.62 0.00", "N 3.71 0.69 0.00", "B 1.15 3.61 0.00", "N 2.47 2.93 -0.01", "B 3.59 -0.79 0.00", "N 4.92 -1.44 0.00", "N -3.71 -3.59 0.00", "N -4.92 -1.44 0.00", "N -3.71 0.69 0.00", "B -1.25 -5.09 0.00", "B -2.43 -2.87 0.00", "N -1.24 -3.67 0.00", "B -3.58 -0.79 0.00", "N -2.30 -1.42 0.00", "B -2.74 1.62 0.01", "N -2.47 2.93 0.01", "B 1.24 -5.09 0.00", "B 0.00 -2.95 0.00", "N 1.24 -3.67 0.01"]}, "run_times": ["relaxation with r²SCAN+rVV10 in our DFT code (2 atoms): 4 s on 8 vCPUs (AMD EPYC).", "starting structures, relaxed by the learned potential PET-MAD-S 1.6 (66 atoms): 75 s on 4 vCPUs (AMD EPYC).", "r²SCAN+rVV10 relaxations in our DFT code, with searches for lower electronic states, 25 runs (66 to 67 atoms): 25 to 209 s each on 16 vCPUs (AMD EPYC).", "a search for resting places and paths, by the learned potential PET-MAD-S 1.6 (67 atoms): 183 s on 8 vCPUs (AMD EPYC).", "single points in our DFT code, with searches for lower electronic states, by r²SCAN+rVV10, rev-vdW-DF2, RPBE, 3 runs (1 to 67 atoms): 74 to 160 s each on 16 vCPUs (AMD EPYC).", "HSE06+rVV10 single point in our DFT code, started from r²SCAN+rVV10's, with searches for lower electronic states, 3 runs (1 to 67 atoms): 17 to 32 s each on one H200.", "r²SCAN+rVV10 relaxation of the solid metal in our DFT code (1 atoms): 9 s on 8 vCPUs (AMD EPYC)."]}